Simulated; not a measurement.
{"formula": "ZrSiS", "space_group": "P4/nmm", "property": "the thermal expansion, the Grüneisen parameter, and the volume and bulk modulus when warm", "method": {"name": "quasi-harmonic phonons, starting from the crystal as relaxed in r²SCAN", "program": "The DFT code; the learned potential PET-OMAD; the learned potential PET-MAD; the learned potential PET-OMat", "settings": {"functional": "r2SCAN", "axes": false}, "run_in": "r²SCAN", "by_quantity": ["bulk modulus: r²SCAN, Reuss's bound at 300 K", "Grüneisen parameter: r²SCAN, quasi-harmonic to first order, at 300 K", "heat capacity: r²SCAN, quasi-harmonic to first order, at constant pressure, with the electrons' part, if any, at 300 K", "linear thermal expansion: r²SCAN, quasi-harmonic to first order, at 300 K; a mean over directions", "mean linear thermal expansion: r²SCAN, quasi-harmonic to first order; a mean over directions"], "in_general": "Phonons at a few wavevectors are calculated with the crystal pulled and pushed, after relaxing it in the chosen functional. Grüneisen's relation gives the expansion, at the volume of 0 K. Further anharmonicity and magnetic disorder are left out. For 50 simple crystals at 300 K, PBEsol and r²SCAN were typically 5–10% off measurement, and one time in ten a quarter off (Adachi, 2009; Corruccini and Gniewek, 1961; others). The DFT code gives the forces and stresses. Our own scripts take the compliance and the phonons by finite differences, and sum over the modes. Learned potentials, on structures that they relaxed, usually guide the choice of wavevectors and swelling.", "caveats": ["Learned potentials only chose its wavevectors and screened its stability.", "This first-order formula was chosen here over the full quasi-harmonic one because it matched measured expansions better, and this crystal may have been among those compared."]}, "values": {"mean_linear_thermal_expansion_at_300_K_by_r²SCAN_in_10⁻⁶/K": 8.6, "mean_linear_thermal_expansion_from_300_to_1000_K_by_r²SCAN_in_10⁻⁶/K": 9.4, "mean_Grüneisen_parameter_at_300_K_by_r²SCAN": 1.57, "thermal_pressure_coefficient_at_300_K_by_r²SCAN_in_MPa/K": 3.33, "Reuss_bulk_modulus_at_300_K_by_r²SCAN_in_GPa": "126.1 (and 132.2 at 0 K without vibrations)", "heat_capacity_at_constant_pressure_at_300_K_by_r²SCAN_in_J/(K·mol_of_atoms)": 22.3, "volume_at_300_K_with_vibrations_by_r²SCAN_in_Å³_per_atom": "17.27 (and 17.10 without them)", "mean_linear_thermal_expansion_at_300_K_in_the_full_quasi-harmonic_approximation_by_r²SCAN_in_10⁻⁶/K": 9.0, "share_of_the_positive_part_of_the_expansion_at_300_K_that_modes_with_a_negative_Grüneisen_parameter_cancel_by_r²SCAN_in_%": 0}, "structure": {"origin_choice": 2, "cell": {"a": 3.549, "c": 8.145}, "sites": [["Zr", "2c", 0.25, 0.25, 0.2684], ["Si", "2a", 0.75, 0.25, 0], ["S", "2c", 0.25, 0.25, 0.6228]], "relaxed_in": "r²SCAN", "starting_structure": "a measured one from the Crystallography Open Database"}, "notes_on_the_results": {"notes": ["Thermal expansion, quasi-harmonic to first order, in the DFT code with r²SCAN. The phonons are frozen waves at 3 special wavevectors, in supercells of up to 12 atoms, with the crystal pulled and pushed by up to 0.8%. The wavevectors were chosen by the learned potentials PET-OMAD and PET-MAD, which give 7.8 and 8.5 × 10⁻⁶/K for the mean coefficient, on structures that the potentials relaxed and DFT didn't. In our tests such a set typically missed a denser one's mean coefficient by 1%, and one time in ten by 4%.", "At 300 K the mean linear coefficient is 8.6 × 10⁻⁶/K. The mean coefficient is 4.0 at 100 K, 7.4 at 200 K, 9.1 at 400 K, 9.3 at 500 K, 9.5 at 700 K, 9.7 at 1000 K and 9.7 at 1300 K, and averages 9.4 from 300 to 1000 K. The modes and the stiffness are kept as at 0 K, so a real crystal's coefficient usually rises further when hot.", "At 300 K the coefficient is the mean Grüneisen parameter, 1.57, times the heat capacity, 2.13 J/(K cm³), over three times the bulk modulus, 129.0 GPa by Reuss's bound, all at the volume that zero-point motion gives at 0 K. The first two multiply to the thermal pressure coefficient, by which the pressure rises at fixed volume: 3.33 MPa/K. The full quasi-harmonic approximation, which lets the crystal soften as it swells and here, as a simplification, takes each frequency as a straight line in the strain, gives 9.0 × 10⁻⁶/K, which is no surer.", "The lowest third of the modes, at 160 cm⁻¹ on average and with 71% of their kinetic energy on Zr, have a Grüneisen parameter of 1.50, and add 3.0 × 10⁻⁶/K to the mean coefficient. For the middle third (263 cm⁻¹, 60% on S) those are 1.74 and 3.2, and for the highest (336 cm⁻¹, 62% on Si) 1.48 and 2.5. In our test, a finer set of wavevectors typically moved such a parameter by under 0.1, but by up to 0.4, and a frequency by up to 6%. No mode at these wavevectors has a negative Grüneisen parameter.", "Zero-point motion changes the static crystal's volume by +0.52%, and warming to 300 K by a further +0.47%, which makes 17.27 Å³ per atom. That takes the bulk modulus from the static crystal's 132.2 GPa to 126.1. The heat capacity at 300 K is 22.0 J/(K·mol of atoms) at constant volume, and 22.3 at constant pressure. Of each, 0.1 is the electrons'.", "The calculated modes' frequencies follow, in cm⁻¹ at the volume of 0 K, with each one's Grüneisen parameter under an even pressure in brackets. At Z, which stands for 25.0% of the zone: 2 × 74 (1.32), 2 × 97 (1.07), 99 (6.14), 155 (1.20), 2 × 206 (1.16), 2 × 267 (2.11), 278 (2.14), 289 (1.21), 310 (0.91), 2 × 318 (1.92), 2 × 339 (2.00), 348 (1.24). At R, which stands for 50.0% of the zone: 2 × 157 (1.58), 2 × 172 (1.78), 2 × 214 (1.77), 2 × 236 (1.59), 2 × 271 (1.85), 2 × 308 (1.37), 2 × 320 (1.28), 2 × 329 (1.54), 2 × 353 (1.21). At A, which stands for 25.0% of the zone: 2 × 177 (1.07), 2 × 180 (0.75), 2 × 189 (1.51), 2 × 211 (0.66), 2 × 259 (2.05), 2 × 293 (2.07), 2 × 303 (1.17), 2 × 340 (1.71), 2 × 392 (1.64).", "In DFT the crystal is stable at the wavevectors that were calculated, near the volume that zero-point motion gives it, and hasn't been tested elsewhere. The electrons are smeared by 0.25 eV, which can hide an instability that comes from states near the Fermi level. The crystal is stable throughout the zone in the learned potentials PET-OMAD, PET-MAD and PET-OMat, on structures that the potentials relaxed and DFT didn't. Left out are defects, melting and other changes of phase, and any anharmonicity beyond the modes' shift with strain."], "on_the_method": {"caveats": ["The wavevectors were chosen by the learned potentials PET-OMAD and PET-MAD, which give 7.8 and 8.5 × 10⁻⁶/K for the mean coefficient, on structures that the potentials relaxed and DFT didn't. In our tests such a set typically missed a denser one's mean coefficient by 1%, and one time in ten by 4%.", "For the middle third (263 cm⁻¹, 60% on S) those are 1.74 and 3.2, and for the highest (336 cm⁻¹, 62% on Si) 1.48 and 2.5. In our test, a finer set of wavevectors typically moved such a parameter by under 0.1, but by up to 0.4, and a frequency by up to 6%."]}}, "run_times": {"this_calculation": ["The learned potential PET-OMAD, relaxation, and quasi-harmonic phonons in supercells (6-atom unit cell): 50 s on 4 vCPUs (AMD EPYC).", "The learned potential PET-MAD, relaxation, and quasi-harmonic phonons in supercells (6-atom unit cell): 75 s on 4 vCPUs (AMD EPYC).", "The learned potential PET-OMat, relaxation, and quasi-harmonic phonons in supercells (6-atom unit cell): 50 s on 4 vCPUs (AMD EPYC).", "r²SCAN single point, 18 runs: from 9 s (6 atoms, 800 k-points) to 52 s (12 atoms, 120 k-points) on 4 vCPUs (Intel Xeon), summing to 7.1 min.", "r²SCAN single point, 10 runs (12 atoms): from 6 s to 19 s (both of those: 150 k-points) on 16 vCPUs, summing to 97 s.", "Together these used 66 vCPU-minutes."]}}